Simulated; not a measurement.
{"material": "ZrSi₂ on In₂AsP(110)", "family": "semiconductors under one contact", "design": {"semiconductor": "In2AsP", "face": "(110)", "contact": "ZrSi2"}, "name": "ZrSi₂ on In₂AsP(110)", "semiconductor": "In2AsP", "semiconductor_face": "(110)", "contact": "ZrSi2", "contact_structure": "C49", "contact_space_group": "Cmcm", "spin": "none, so any magnetic order is left out", "terminating_element": null, "segregated_element": null, "method": "Periodic cells of alternating semiconductor and contact, each with two interfaces and its own orientation of the contact, which takes the strain. The learned potential PET-MAD chose each cell's endings and arrangement. Our DFT code then relaxed all but the semiconductor's middle in r²SCAN (PAW, 480 eV). A barrier joins r²SCAN's Fermi level to the bulk's HSE06 band edges through the electrostatic potential in that middle, with spin–orbit coupling in the valence edge. It and the interface energy are means of the cell's two interfaces. The interface energy is against the bulk semiconductor and the strained contact, whose strain energy is the learned potential's, at the chemical potentials given, which are in the middle of any range that is left free, and against the pure element for any added atoms. That with no reservoir has each cell at the potentials that favour it least, of those that the two crystals allow with the difference between the two mixed elements held as given. A relaxation has settled once its forces are under 0.12 eV/Å and the next step promises under 0.03 eV, or once they are under 0.35 eV/Å and two steps have gained under 0.03 eV.", "check_against_measurements": {"summary": "The calculated electron barriers were compared with 84 published values, for cleanly laid metals and a few silicides on 16 semiconductors, and their difference between two semiconductors under one contact was 0.42 eV off (root mean square), or 0.38 eV without two partly finished cases. Diamond, SiC, GaN and ZnO were then set aside, as their barriers had been 0.6 to 1.2 eV off in separate checks of changing the contact, and on the other eleven it was 0.30 eV off, against 0.58 eV for predicting none, with barriers that were 0.16 eV too low on average, and nearly 0.4 eV on ZnS, ZnTe and CdTe. The difference between two contacts on one III–V crystal was worse than predicting none, and so was that between two nitrides or other such compounds on Si or Ge. On Ge, counting a later comparison, six of the seven contacts that were calculated under 0.35 eV measure 0.49 to 0.60. The ordered alloys, InAs, GaSb, AlSb, AlP, BP, BAs, BeTe, CdSe, the polar faces of CdS, compound contacts on any of these but Si and Ge, hole barriers, interface energies and the effect of changing the face are unchecked.", "properties": {"electron barrier": {"bar": "missed, with an error in a change of 0.42 eV, against a bar of 0.40 and 1.50 for predicting no change, once two partly finished cases are counted", "least_change_taken_as_resolved": "0.45 eV"}}, "failed": {"a barrier's change between two contacts on one III–V crystal": "an error in a change of 0.22 eV, against a bar of 0.40 and 0.17 for predicting no change", "a barrier's change between two nitrides or other such compounds on Si or Ge": "an error in a change of 0.36 eV, against a bar of 0.40 and 0.26 for predicting no change"}}, "notes": ["arsenic's chemical potential is against its layers as r²SCAN relaxed them, which lie much further apart than in grey arsenic", "every interface is clean and at 0 K; the search lets the outer 3 to 4 Å of each crystal mix, which for a reactive metal can take up most or all of the contact, as that may be only 11 Å thick", "the search is short and can miss the lowest arrangement, and the barriers have no image lowering or band bending", "the k-mesh is shifted to leave out the zone's centre, so states at a band's very edge aren't sampled; a negative barrier means that the Fermi level lies in the band, and its size is rough", "VASP supplied the band edges' small steps from the k-mesh to the true extrema, and the spin–orbit shift", "the two mixed elements' chemical potentials differ as the energies of formation of InAs and InP do, or as nearly as the contact allows", "In₂AsP is an ordered crystal, which stands for the alloy with equal parts"], "caution": "Some of these results are doubtful; see the notes after them.", "electron_barrier_eV": 0.19, "hole_barrier_eV": 0.56, "hse06_band_gap_eV": 0.75, "interface_energy_J_per_m2": -0.19, "interface_energy_with_no_reservoir_J_per_m2": 0.72, "values_are": "means over the cells", "cells_without_a_result": 0, "barrier_standard_error_eV": 0.16, "barrier_standard_error_is": "from the difference between a cell's two interfaces", "chemical_potentials_against_the_elements_eV": {"In": -0.37, "As": -0.39, "P": -0.37, "Zr": -0.99, "Si": -0.5}, "cells": [{"contact_face": "(010)", "contact_strains_percent": [0.2, -6.0], "area_angstrom2": 76.5, "formula": "As18In32P20Si36Zr24", "electron_barrier_eV": 0.08, "hole_barrier_eV": 0.67, "interface_energy_J_per_m2": -0.2, "rough_electron_barriers_at_the_semiconductors_upper_and_lower_faces_from_the_field_in_its_middle_eV": [-0.16, 0.32], "k_mesh": [4, 4, 1], "largest_force_eV_per_angstrom": 0.085, "relaxation_settled": true, "thickest_mixed_layer_angstrom": 0.0, "contact_atoms": 60, "contact_atoms_over_3.6_angstrom_from_the_semiconductors": 33, "structure_from_the_learned_potential": {"lattice_angstrom": [[4.248, 6.001, 0.0], [-8.496, 6.001, 0.0], [2.566, -4.59, 37.16]], "species": ["Si", "Si", "Si", "Si", "Si", "Si", "Si", "Si", "Si", "Si", "Si", "Si", "Zr", "Zr", "Zr", "Zr", "Zr", "Zr", "P", "P", "As", "P", "P", "As", "In", "In", "As", "In", "In", "In", "P", "P", "In", "In", "P", "As", "As", "As", "In", "In", "In", "In", "P", "In", "P", "In", "P", "As", "As", "As", "In", "In", "In", "In", "P", "In", "P", "In", "P", "As", "As", "As", "In", "In", "In", "In", "P", "In", "P", "In", "P", "In", "In", "As", "As", "As", "In", "In", "P", "In", "In", "In", "As", "As", "As", "P", "P", "P", "Zr", "Zr", "Zr", "Zr", "Zr", "Zr", "Si", "Si", "Si", "Si", "Si", "Si", "Si", "Si", "Si", "Si", "Si", "Si", "Zr", "Zr", "Zr", "Zr", "Zr", "Zr", "Si", "Si", "Si", "Si", "Si", "Si", "Si", "Si", "Si", "Si", "Si", "Si", "Zr", "Zr", "Zr", "Zr", "Zr", "Zr"], "cartesian_positions_angstrom": [[-2.061, 4.843, -14.762], [0.76, 2.845, -14.758], [-4.891, 6.842, -14.734], [0.062, 7.842, -14.731], [2.889, 5.842, -14.724], [-2.775, 9.846, -14.715], [-2.409, 7.345, -14.708], [0.414, 5.349, -14.709], [-1.719, 2.342, -14.707], [-5.25, 9.347, -14.697], [-4.535, 4.34, -14.691], [-7.382, 6.344, -14.682], [-0.659, 3.849, -12.565], [-3.422, 5.839, -12.554], [-6.34, 7.879, -12.54], [1.468, 6.833, -12.513], [-1.357, 8.812, -12.506], [-4.234, 10.841, -12.436], [1.773, 4.312, -11.669], [-3.829, 8.287, -11.675], [-5.946, 5.395, -11.617], [-0.323, 1.379, -11.61], [-3.092, 3.345, -11.545], [-0.98, 6.334, -11.373], [-4.536, 4.323, -9.609], [-1.291, 2.806, -9.532], [-4.26, 10.669, -9.498], [-2.595, 8.62, -9.407], [1.716, 3.803, -9.087], [0.074, 5.813, -7.647], [-6.366, 7.661, -7.514], [2.112, 7.528, -7.465], [-4.31, 6.052, -7.424], [0.069, 0.157, -7.368], [-2.069, 7.289, -7.339], [-4.248, 4.501, -5.309], [-4.248, 10.502, -5.309], [0.0, 4.501, -5.309], [-2.124, 8.954, -5.309], [-6.372, 8.954, -5.309], [-2.124, 2.953, -5.309], [-4.248, 6.048, -3.186], [-2.124, 7.501, -3.186], [0.0, 0.047, -3.186], [-6.372, 7.501, -3.186], [0.0, 6.048, -3.186], [-2.124, 1.5, -3.186], [-4.248, 4.501, -1.062], [-4.248, 10.502, -1.062], [0.0, 4.501, -1.062], [-2.124, 8.954, -1.062], [-6.372, 8.954, -1.062], [-2.124, 2.953, -1.062], [-4.248, 6.048, 1.062], [-2.124, 7.501, 1.062], [0.0, 0.047, 1.062], [-6.372, 7.501, 1.062], [0.0, 6.048, 1.062], [-2.124, 1.5, 1.062], [-4.248, 4.501, 3.186], [-4.248, 10.502, 3.186], [0.0, 4.501, 3.186], [-2.124, 8.954, 3.186], [-6.372, 8.954, 3.186], [-2.124, 2.953, 3.186], [-4.248, 6.048, 5.309], [-2.124, 7.501, 5.309], [0.0, 0.047, 5.309], [-6.372, 7.501, 5.309], [0.0, 6.048, 5.309], [-2.124, 1.5, 5.309], [2.057, 3.0, 7.32], [-2.06, 3.055, 7.383], [-4.148, 10.322, 7.466], [0.003, 4.639, 7.486], [-4.234, 4.544, 7.485], [-1.951, 8.684, 7.635], [-0.563, 6.63, 9.217], [1.902, 7.534, 9.5], [3.445, 5.422, 9.632], [-4.37, 6.007, 9.674], [-6.786, 7.578, 9.7], [-5.854, 9.35, 11.507], [-0.249, 5.263, 11.529], [-5.16, 4.194, 11.529], [-2.317, 2.239, 11.608], [-3.03, 7.209, 11.689], [-7.968, 6.276, 11.723], [0.144, 2.768, 12.61], [-3.361, 9.721, 12.612], [-2.709, 4.757, 12.63], [-5.478, 6.74, 12.637], [-0.573, 7.729, 12.64], [2.252, 5.792, 12.653], [1.206, 4.259, 14.777], [-4.448, 8.256, 14.783], [-6.574, 5.249, 14.784], [-3.743, 3.248, 14.787], [-0.91, 1.263, 14.788], [-1.627, 6.247, 14.796], [-4.802, 10.756, 14.807], [-6.928, 7.763, 14.809], [-1.269, 3.754, 14.814], [-1.972, 8.75, 14.825], [0.851, 6.759, 14.835], [-4.097, 5.745, 14.838], [-7.992, 6.254, 16.976], [-5.162, 4.251, 16.986], [-2.328, 2.254, 16.985], [-5.87, 9.257, 16.977], [-3.038, 7.254, 16.985], [-0.206, 5.251, 16.983], [-3.394, 9.755, 17.864], [-0.559, 7.752, 17.866], [2.27, 5.755, 17.864], [-5.518, 6.754, 17.861], [-2.686, 4.752, 17.866], [0.147, 2.752, 17.866], [-6.58, 5.252, 19.379], [-3.748, 3.251, 19.382], [-0.919, 1.254, 19.381], [-4.456, 8.253, 19.375], [-1.622, 6.252, 19.377], [1.205, 4.257, 19.378], [-1.979, 8.748, 20.266], [0.851, 6.752, 20.279], [-4.812, 10.752, 20.257], [-4.099, 5.754, 20.264], [-1.27, 3.756, 20.27], [-6.931, 7.756, 20.255]]}, "structure_relaxed_in_r2scan": {"lattice_angstrom": [[4.248, 6.001, 0.0], [-8.496, 6.001, 0.0], [2.549, -4.595, 37.205]], "species": ["Si", "Si", "Si", "Si", "Si", "Si", "Si", "Si", "Si", "Si", "Si", "Si", "Zr", "Zr", "Zr", "Zr", "Zr", "Zr", "P", "P", "As", "P", "P", "As", "In", "In", "As", "In", "In", "In", "P", "P", "In", "In", "P", "As", "As", "As", "In", "In", "In", "In", "P", "In", "P", "In", "P", "As", "As", "As", "In", "In", "In", "In", "P", "In", "P", "In", "P", "As", "As", "As", "In", "In", "In", "In", "P", "In", "P", "In", "P", "In", "In", "As", "As", "As", "In", "In", "P", "In", "In", "In", "As", "As", "As", "P", "P", "P", "Zr", "Zr", "Zr", "Zr", "Zr", "Zr", "Si", "Si", "Si", "Si", "Si", "Si", "Si", "Si", "Si", "Si", "Si", "Si", "Zr", "Zr", "Zr", "Zr", "Zr", "Zr", "Si", "Si", "Si", "Si", "Si", "Si", "Si", "Si", "Si", "Si", "Si", "Si", "Zr", "Zr", "Zr", "Zr", "Zr", "Zr"], "cartesian_positions_angstrom": [[-2.049, 4.852, -14.748], [0.775, 2.848, -14.763], [-4.871, 6.846, -14.731], [0.073, 7.85, -14.725], [2.901, 5.852, -14.722], [-2.756, 9.844, -14.702], [-2.39, 7.35, -14.706], [0.423, 5.354, -14.722], [-1.702, 2.347, -14.721], [-5.235, 9.356, -14.708], [-4.519, 4.348, -14.693], [-7.364, 6.349, -14.694], [-0.628, 3.851, -12.58], [-3.429, 5.857, -12.514], [-6.295, 7.882, -12.549], [1.462, 6.834, -12.498], [-1.336, 8.823, -12.472], [-4.214, 10.853, -12.434], [1.784, 4.311, -11.705], [-3.799, 8.311, -11.701], [-5.943, 5.397, -11.623], [-0.313, 1.392, -11.651], [-3.021, 3.353, -11.491], [-0.953, 6.316, -11.326], [-4.541, 4.286, -9.597], [-1.272, 2.717, -9.519], [-4.286, 10.68, -9.491], [-2.571, 8.622, -9.416], [1.704, 3.751, -9.112], [0.02, 5.817, -7.682], [-6.369, 7.657, -7.51], [2.086, 7.5, -7.454], [-4.317, 6.038, -7.453], [0.06, 0.158, -7.363], [-2.105, 7.289, -7.324], [-4.248, 4.501, -5.309], [-4.248, 10.502, -5.309], [0.0, 4.501, -5.309], [-2.124, 8.954, -5.309], [-6.372, 8.954, -5.309], [-2.124, 2.953, -5.309], [-4.248, 6.048, -3.186], [-2.124, 7.501, -3.186], [0.0, 0.047, -3.186], [-6.372, 7.501, -3.186], [0.0, 6.048, -3.186], [-2.124, 1.5, -3.186], [-4.248, 4.501, -1.062], [-4.248, 10.502, -1.062], [0.0, 4.501, -1.062], [-2.124, 8.954, -1.062], [-6.372, 8.954, -1.062], [-2.124, 2.953, -1.062], [-4.248, 6.048, 1.062], [-2.124, 7.501, 1.062], [0.0, 0.047, 1.062], [-6.372, 7.501, 1.062], [0.0, 6.048, 1.062], [-2.124, 1.5, 1.062], [-4.248, 4.501, 3.186], [-4.248, 10.502, 3.186], [0.0, 4.501, 3.186], [-2.124, 8.954, 3.186], [-6.372, 8.954, 3.186], [-2.124, 2.953, 3.186], [-4.248, 6.048, 5.309], [-2.124, 7.501, 5.309], [0.0, 0.047, 5.309], [-6.372, 7.501, 5.309], [0.0, 6.048, 5.309], [-2.124, 1.5, 5.309], [2.035, 2.996, 7.332], [-2.045, 3.047, 7.395], [-4.148, 10.304, 7.45], [0.006, 4.651, 7.487], [-4.217, 4.543, 7.497], [-1.933, 8.679, 7.642], [-0.582, 6.63, 9.217], [1.887, 7.514, 9.513], [3.434, 5.396, 9.615], [-4.352, 5.999, 9.696], [-6.759, 7.537, 9.682], [-5.854, 9.36, 11.494], [-0.245, 5.285, 11.539], [-5.158, 4.206, 11.557], [-2.314, 2.234, 11.598], [-3.028, 7.202, 11.706], [-7.971, 6.278, 11.696], [0.136, 2.769, 12.573], [-3.367, 9.732, 12.587], [-2.702, 4.754, 12.611], [-5.487, 6.754, 12.614], [-0.577, 7.743, 12.624], [2.26, 5.81, 12.618], [1.207, 4.26, 14.774], [-4.454, 8.26, 14.775], [-6.575, 5.257, 14.783], [-3.75, 3.251, 14.789], [-0.911, 1.268, 14.791], [-1.625, 6.255, 14.797], [-4.803, 10.758, 14.795], [-6.935, 7.769, 14.787], [-1.27, 3.753, 14.802], [-1.979, 8.752, 14.813], [0.843, 6.768, 14.826], [-4.101, 5.751, 14.826], [-7.996, 6.259, 16.978], [-5.166, 4.255, 16.988], [-2.328, 2.26, 16.984], [-5.871, 9.261, 16.973], [-3.04, 7.26, 16.985], [-0.21, 5.252, 16.981], [-3.397, 9.761, 17.902], [-0.559, 7.753, 17.899], [2.271, 5.757, 17.895], [-5.521, 6.759, 17.892], [-2.684, 4.756, 17.895], [0.147, 2.756, 17.899], [-6.58, 5.258, 19.391], [-3.744, 3.252, 19.389], [-0.92, 1.257, 19.388], [-4.457, 8.257, 19.386], [-1.619, 6.253, 19.388], [1.205, 4.26, 19.384], [-1.98, 8.752, 20.293], [0.854, 6.752, 20.308], [-4.815, 10.756, 20.287], [-4.096, 5.758, 20.279], [-1.267, 3.755, 20.304], [-6.936, 7.764, 20.282]]}}, {"contact_face": "(010)", "contact_strains_percent": [-0.3, -5.5], "area_angstrom2": 76.5, "formula": "As18In30P18Si36Zr25", "electron_barrier_eV": 0.3, "hole_barrier_eV": 0.45, "interface_energy_J_per_m2": -0.18, "rough_electron_barriers_at_the_semiconductors_upper_and_lower_faces_from_the_field_in_its_middle_eV": [0.08, 0.52], "depth_of_the_deepest_atom_whose_bonding_differs_from_the_bulks_angstrom": 4.3, "k_mesh": [4, 4, 1], "largest_force_eV_per_angstrom": 0.111, "relaxation_settled": true, "thickest_mixed_layer_angstrom": 1.9, "contact_atoms": 61, "contact_atoms_over_3.6_angstrom_from_the_semiconductors": 35, "structure_from_the_learned_potential": {"lattice_angstrom": [[4.248, 6.001, 0.0], [-8.496, 6.001, 0.0], [1.26, -0.509, 36.532]], "species": ["Si", "Si", "Si", "Si", "Si", "Si", "Si", "Si", "Si", "Si", "Si", "Si", "Zr", "Zr", "Zr", "Zr", "Zr", "Zr", "P", "P", "P", "As", "As", "As", "In", "In", "In", "In", "In", "In", "P", "P", "P", "As", "As", "As", "In", "In", "In", "In", "P", "In", "P", "In", "P", "As", "As", "As", "In", "In", "In", "In", "P", "In", "P", "In", "P", "As", "As", "As", "In", "In", "In", "In", "P", "In", "P", "In", "P", "In", "In", "In", "As", "As", "As", "In", "In", "In", "Zr", "As", "As", "As", "P", "P", "P", "Zr", "Zr", "Zr", "Zr", "Zr", "Zr", "Si", "Si", "Si", "Si", "Si", "Si", "Si", "Si", "Si", "Si", "Si", "Si", "Zr", "Zr", "Zr", "Zr", "Zr", "Zr", "Si", "Si", "Si", "Si", "Si", "Si", "Si", "Si", "Si", "Si", "Si", "Si", "Zr", "Zr", "Zr", "Zr", "Zr", "Zr"], "cartesian_positions_angstrom": [[-5.595, 4.897, -14.157], [-2.755, 2.888, -14.151], [-3.468, 7.886, -14.143], [2.201, 3.896, -14.14], [0.073, 0.885, -14.135], [-0.637, 5.888, -14.134], [-0.993, 8.388, -14.125], [-5.944, 7.39, -14.105], [-3.822, 10.393, -14.106], [-3.111, 5.393, -14.106], [1.847, 6.389, -14.104], [-0.284, 3.393, -14.1], [-4.193, 3.876, -11.976], [-4.89, 8.878, -11.939], [-1.365, 1.862, -11.934], [-6.989, 5.886, -11.928], [0.81, 4.904, -11.929], [-2.048, 6.897, -11.92], [-2.412, 9.384, -11.16], [1.11, 2.397, -11.126], [0.416, 7.415, -11.025], [-1.683, 4.381, -10.877], [-4.524, 6.386, -10.764], [3.304, 5.35, -10.656], [-3.137, 3.107, -8.995], [1.437, 3.707, -8.921], [-1.994, 9.725, -8.679], [-8.285, 5.9, -7.699], [-4.265, 6.061, -7.676], [0.162, 5.956, -7.496], [-6.348, 7.66, -7.476], [-2.025, 7.401, -7.448], [-1.996, 1.476, -7.404], [-4.248, 4.501, -5.309], [-4.248, 10.502, -5.309], [0.0, 4.501, -5.309], [-2.124, 8.954, -5.309], [-6.372, 8.954, -5.309], [-2.124, 2.953, -5.309], [-4.248, 6.048, -3.186], [-2.124, 7.501, -3.186], [0.0, 0.047, -3.186], [-6.372, 7.501, -3.186], [0.0, 6.048, -3.186], [-2.124, 1.5, -3.186], [-4.248, 4.501, -1.062], [-4.248, 10.502, -1.062], [0.0, 4.501, -1.062], [-2.124, 8.954, -1.062], [-6.372, 8.954, -1.062], [-2.124, 2.953, -1.062], [-4.248, 6.048, 1.062], [-2.124, 7.501, 1.062], [0.0, 0.047, 1.062], [-6.372, 7.501, 1.062], [0.0, 6.048, 1.062], [-2.124, 1.5, 1.062], [-4.248, 4.501, 3.186], [-4.248, 10.502, 3.186], [0.0, 4.501, 3.186], [-2.124, 8.954, 3.186], [-6.372, 8.954, 3.186], [-2.124, 2.953, 3.186], [-4.248, 6.048, 5.309], [-2.124, 7.501, 5.309], [0.0, 0.047, 5.309], [-6.372, 7.501, 5.309], [0.0, 6.048, 5.309], [-2.124, 1.5, 5.309], [2.177, 3.084, 7.345], [-2.098, 8.92, 7.409], [-1.988, 2.81, 7.52], [-0.022, 4.614, 7.538], [-4.196, 10.633, 7.543], [-4.085, 4.566, 7.56], [-0.818, 0.648, 9.213], [-1.059, 6.424, 9.304], [-6.194, 7.433, 9.627], [-4.683, 3.376, 9.828], [-2.522, 9.907, 11.331], [-1.953, 4.867, 11.351], [0.965, 2.885, 11.533], [0.29, 7.81, 11.647], [3.089, 5.879, 11.647], [-4.701, 6.868, 11.662], [-2.218, 7.391, 12.577], [-5.024, 9.37, 12.575], [-1.507, 2.365, 12.589], [0.622, 5.371, 12.596], [-7.165, 6.377, 12.61], [-4.334, 4.428, 12.681], [-0.442, 3.877, 14.746], [-1.15, 8.878, 14.758], [-3.98, 10.876, 14.756], [1.682, 6.877, 14.759], [-6.102, 7.884, 14.76], [-3.27, 5.892, 14.769], [-0.8, 6.38, 14.782], [-3.62, 8.386, 14.786], [2.043, 4.377, 14.785], [-0.088, 1.38, 14.8], [-2.908, 3.378, 14.802], [-5.762, 5.385, 14.824], [-2.568, 9.879, 16.97], [-4.687, 6.888, 16.97], [3.099, 5.878, 16.961], [0.976, 2.882, 16.959], [0.269, 7.876, 16.963], [-1.849, 4.882, 16.965], [-5.046, 9.384, 17.813], [-7.167, 6.383, 17.8], [0.625, 5.38, 17.812], [-1.502, 2.38, 17.805], [-2.209, 7.382, 17.811], [-4.332, 4.381, 17.796], [-3.628, 8.381, 19.384], [-5.748, 5.382, 19.369], [2.039, 4.379, 19.387], [-0.084, 1.38, 19.374], [-0.792, 6.38, 19.381], [-2.919, 3.38, 19.375], [-6.105, 7.88, 20.23], [-3.977, 10.882, 20.224], [-0.438, 3.878, 20.224], [1.687, 6.879, 20.223], [-3.27, 5.88, 20.222], [-1.149, 8.881, 20.22]]}, "structure_relaxed_in_r2scan": {"lattice_angstrom": [[4.248, 6.001, 0.0], [-8.496, 6.001, 0.0], [1.267, -0.498, 36.562]], "species": ["Si", "Si", "Si", "Si", "Si", "Si", "Si", "Si", "Si", "Si", "Si", "Si", "Zr", "Zr", "Zr", "Zr", "Zr", "Zr", "P", "P", "P", "As", "As", "As", "In", "In", "In", "In", "In", "In", "P", "P", "P", "As", "As", "As", "In", "In", "In", "In", "P", "In", "P", "In", "P", "As", "As", "As", "In", "In", "In", "In", "P", "In", "P", "In", "P", "As", "As", "As", "In", "In", "In", "In", "P", "In", "P", "In", "P", "In", "In", "In", "As", "As", "As", "In", "In", "In", "Zr", "As", "As", "As", "P", "P", "P", "Zr", "Zr", "Zr", "Zr", "Zr", "Zr", "Si", "Si", "Si", "Si", "Si", "Si", "Si", "Si", "Si", "Si", "Si", "Si", "Zr", "Zr", "Zr", "Zr", "Zr", "Zr", "Si", "Si", "Si", "Si", "Si", "Si", "Si", "Si", "Si", "Si", "Si", "Si", "Zr", "Zr", "Zr", "Zr", "Zr", "Zr"], "cartesian_positions_angstrom": [[-5.606, 4.894, -14.172], [-2.766, 2.881, -14.17], [-3.477, 7.88, -14.161], [2.186, 3.893, -14.157], [0.062, 0.883, -14.151], [-0.645, 5.886, -14.144], [-1.002, 8.387, -14.136], [-5.955, 7.388, -14.115], [-3.833, 10.385, -14.118], [-3.125, 5.386, -14.114], [1.831, 6.386, -14.112], [-0.29, 3.387, -14.114], [-4.214, 3.861, -11.978], [-4.896, 8.873, -11.942], [-1.361, 1.861, -11.924], [-7.002, 5.891, -11.92], [0.778, 4.896, -11.916], [-2.059, 6.891, -11.915], [-2.421, 9.383, -11.185], [1.112, 2.402, -11.13], [0.418, 7.419, -11.047], [-1.718, 4.363, -10.892], [-4.531, 6.389, -10.806], [3.269, 5.34, -10.757], [-3.203, 3.067, -8.99], [1.378, 3.689, -8.903], [-2.039, 9.742, -8.686], [-8.232, 5.904, -7.643], [-4.246, 6.084, -7.746], [0.192, 5.963, -7.497], [-6.316, 7.672, -7.474], [-2.006, 7.414, -7.465], [-1.957, 1.476, -7.421], [-4.248, 4.501, -5.309], [-4.248, 10.502, -5.309], [0.0, 4.501, -5.309], [-2.124, 8.954, -5.309], [-6.372, 8.954, -5.309], [-2.124, 2.953, -5.309], [-4.248, 6.048, -3.186], [-2.124, 7.501, -3.186], [0.0, 0.047, -3.186], [-6.372, 7.501, -3.186], [0.0, 6.048, -3.186], [-2.124, 1.5, -3.186], [-4.248, 4.501, -1.062], [-4.248, 10.502, -1.062], [0.0, 4.501, -1.062], [-2.124, 8.954, -1.062], [-6.372, 8.954, -1.062], [-2.124, 2.953, -1.062], [-4.248, 6.048, 1.062], [-2.124, 7.501, 1.062], [0.0, 0.047, 1.062], [-6.372, 7.501, 1.062], [0.0, 6.048, 1.062], [-2.124, 1.5, 1.062], [-4.248, 4.501, 3.186], [-4.248, 10.502, 3.186], [0.0, 4.501, 3.186], [-2.124, 8.954, 3.186], [-6.372, 8.954, 3.186], [-2.124, 2.953, 3.186], [-4.248, 6.048, 5.309], [-2.124, 7.501, 5.309], [0.0, 0.047, 5.309], [-6.372, 7.501, 5.309], [0.0, 6.048, 5.309], [-2.124, 1.5, 5.309], [2.155, 3.07, 7.366], [-2.172, 8.987, 7.35], [-1.881, 2.828, 7.512], [0.024, 4.678, 7.591], [-4.245, 10.654, 7.53], [-3.899, 4.726, 7.759], [-0.818, 0.637, 9.23], [-1.768, 6.224, 9.146], [-6.228, 7.395, 9.645], [-4.91, 3.219, 9.765], [-2.579, 9.921, 11.31], [-1.862, 4.883, 11.57], [0.978, 2.898, 11.592], [0.3, 7.85, 11.634], [3.095, 5.888, 11.659], [-4.693, 6.88, 11.662], [-2.197, 7.395, 12.545], [-5.04, 9.377, 12.575], [-1.511, 2.36, 12.6], [0.649, 5.403, 12.603], [-7.173, 6.388, 12.603], [-4.313, 4.413, 12.625], [-0.437, 3.895, 14.764], [-1.146, 8.894, 14.763], [-3.982, 10.881, 14.764], [1.686, 6.888, 14.785], [-6.102, 7.893, 14.773], [-3.268, 5.9, 14.774], [-0.796, 6.394, 14.796], [-3.624, 8.394, 14.786], [2.046, 4.381, 14.803], [-0.083, 1.386, 14.812], [-2.908, 3.389, 14.814], [-5.759, 5.394, 14.81], [-2.563, 9.888, 16.985], [-4.688, 6.892, 16.987], [3.1, 5.888, 16.989], [0.978, 2.888, 16.986], [0.265, 7.892, 16.986], [-1.856, 4.89, 16.984], [-5.041, 9.39, 17.819], [-7.166, 6.389, 17.817], [0.622, 5.39, 17.817], [-1.503, 2.389, 17.822], [-2.212, 7.389, 17.818], [-4.333, 4.39, 17.82], [-3.63, 8.388, 19.388], [-5.751, 5.391, 19.386], [2.038, 4.389, 19.387], [-0.086, 1.386, 19.386], [-0.794, 6.388, 19.383], [-2.919, 3.389, 19.391], [-6.107, 7.89, 20.226], [-3.98, 10.889, 20.226], [-0.437, 3.887, 20.222], [1.682, 6.888, 20.219], [-3.272, 5.891, 20.22], [-1.152, 8.888, 20.217]]}}], "notes_on_the_results": {"notes": ["in cells 1 and 2 the two interfaces together are rich in the semiconductor's anions, as the search could choose among a face's endings and add atoms; a real contact with fewer to draw on could have another barrier", "at electron barriers under 0.10 eV the Fermi level is inside r²SCAN's own conduction band, whose electrons may hold the barrier up", "in 1 of its 2 cells the two crystals have mixed, so the interface isn't abrupt: the barrier there is that of the mixed layer found, and not of the contact's own crystal and face, and the interface energy includes the heat of that reaction, as far as this thin cell and short search let it go", "the search could add or remove atoms at the chemical potentials given, as if from a reservoir, and the interface energy includes what that gained; had the two crystals been their only source, with pure elements left over or the alloy's proportions shifted, the same cells would give 0.72 J/m², or less if those elements reacted in turn"]}, "run_times": ["structure search with the learned potential PET-MAD, 3 runs (127 to 138 atoms): 578 to 689 s each on 16 vCPUs (Intel Xeon).", "r²SCAN relaxation in our DFT code, 2 runs (127 to 130 atoms): 141 to 249 s each on 16 vCPUs (AMD EPYC, Intel Xeon).", "r²SCAN single point in our DFT code (130 atoms): 566 s on 16 vCPUs (AMD EPYC).", "r²SCAN single point in our DFT code (127 atoms): 473 s on 16 vCPUs (Intel Xeon)."]}